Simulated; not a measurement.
{"formula": "AgMnF5", "space_group": "P-1", "property": "band gap", "method": {"name": "HSE06, without phonons or spin–orbit coupling", "program": "dft", "known_error": "In our tests HSE06 and r²SCAN disagreed on which magnets are half-metals, as on Co₂MnSi and Co₂FeSi, and we have no test of one spin's gap against measurement."}, "notes": ["HSE06 exaggerates a metal's splitting of the spins, and can make a half-metal of one that really has no such gap, or no moments.", "The calculation keeps the crystal's symmetry, so it could miss a gap that needs orbitals or charges to order, or atoms to pair.", "The remaining notes are on the crystal's structure and ground state.", "r²SCAN+U can choose the wrong magnetic order, or give one to a crystal that really has none."], "caution": "The crystal's structure or ground state is in some doubt; see the notes after the results.", "values": {"band_gap_eV": 0.0, "gap_of_one_spin_eV": 4.76, "sizes_of_the_largest_moments_within_atomic_spheres_μB": {"Mn": 3.24, "Ag": 0.38}}, "structure": {"cell": {"a": 5.319, "b": 5.44, "c": 7.556, "alpha": 97.35, "beta": 107.88, "gamma": 107.09}, "sites": [["Ag", "2i", 0.2445, 0.4941, 0.7475], ["Mn", "1a", 0, 0, 0], ["Mn", "1f", 0.5, 0, 0.5], ["F", "2i", 0.1786, 0.8254, 0.889], ["F", "2i", 0.2287, -0.003, 0.2388], ["F", "2i", 0.2548, 0.3175, 0.011], ["F", "2i", 0.2568, 0.671, 0.4911], ["F", "2i", 0.3149, 0.158, 0.6196]], "relaxed_in": "r²SCAN+U (U = 1.7 eV on Mn)", "starting_structure": "a calculated one from the Alexandria database"}, "ground_state": {"method": "r²SCAN+U", "program": "dft", "energy_above_hull_meV_per_atom": 1, "band_gap_eV": 0.0, "magnetic_order": "ferrimagnetic"}, "notes_on_the_results": {"notes": ["The valence and conduction bands overlap, by at least 0.22 eV.", "It is a half-metal in HSE06: the minority spin has a gap of 4.76 eV, with the Fermi level about 1.7 eV above the gap's lower edge.", "In r²SCAN+U it is a half-metal too.", "The remaining notes are on the crystal's structure and ground state.", "The crystal comes out as a metal with its U, which suits insulators: a U favours moments, and an order of charges or orbitals that would open a gap can be missed."]}, "run_times": {"this_property": ["HSE06 single point with band energies, 2 runs (14 atoms, 75 k-points, bands at 15 k-points, spin-polarised): 70 to 86 s each on 16 vCPUs (AMD EPYC).", "PBEsol+U single point, 6 runs (14 atoms, 18 k-points, spin-polarised): 7 to 10 s each on 4 vCPUs (AMD EPYC), summing to 52 s.", "PBEsol+U search for the lowest filling of the orbitals (14 atoms, 18 k-points, spin-polarised, light settings): 10 s on 4 vCPUs (AMD EPYC).", "Together these used 46 vCPU-minutes."]}}